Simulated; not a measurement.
{"material": "amorphous Ta₇₅La₁₉Zn₆ oxide", "nominal_atomic_percent": {"La": 5.9, "O": 68.94, "Ta": 23.29, "Zn": 1.86}, "how_its_cells_were_made": "The learned potential PET-MAD-S 1.6 cooled 6 melts of about 103 atoms (starting temperature 4200 to 4500 K) at 92 to 98 K/ps, with its pressure corrected to DFT's, to 45% of their starting temperature, and then to 300 K in a few ps. VASP, in r²SCAN+rVV10 without spin, then relaxed each glass's atoms and volume at 0 K. Springs kept the hot anions from pairing. So fast a quench leaves more disorder than a real glass has, and the composition may really crystallise or unmix.", "cell": "Number 3 of 5. One cell's values scatter about the glass's.", "atoms_in_the_cell": {"La": 6, "O": 71, "Ta": 24, "Zn": 2}, "structure": {"method": "A learned potential's quench, last relaxed in r²SCAN+rVV10 by our DFT code.", "cubic_cell_side_angstrom": 11.496, "positions_angstrom": {"La": [[1.14, 6.44, 0.87], [8.95, 7.34, 7.49], [1.94, 1.2, 9.78], [7.94, 2.93, 7.07], [8.32, 0.59, 0.75], [4.45, 9.01, 10.15]], "O": [[7.45, 5.41, 7.38], [6.91, 8.18, 2.98], [6.26, 1.3, 7.06], [2.72, 0.09, 7.67], [8.38, 7.94, 0.54], [6.36, 10.96, 4.48], [1.97, 6.06, 7.74], [9.29, 6.76, 5.29], [1.35, 1.61, 3.04], [6.51, 3.49, 8.93], [3.6, 3.09, 3.66], [9.98, 3.2, 8.29], [7.28, 8.83, 8.46], [5.6, 10.74, 8.83], [2.46, 4.96, 4.93], [6.85, 9.88, 10.97], [9.18, 10.42, 4.6], [5.09, 7.05, 7.31], [3.45, 10.97, 10.73], [10.11, 1.98, 5.98], [0.76, 8.33, 10.93], [4.5, 4.93, 1.66], [1.37, 3.41, 8.3], [0.19, 6.44, 4.25], [2.46, 8.49, 8.91], [4.43, 0.45, 2.88], [1.86, 4.23, 1.94], [5.08, 3.56, 11.17], [10.47, 5.86, 0.74], [8.33, 1.69, 4.12], [2.4, 7.71, 5.37], [9.04, 6.27, 9.71], [0.1, 11.49, 5.29], [11.31, 4.77, 6.23], [7.37, 8.6, 5.73], [4.74, 6.3, 4.08], [9.17, 10.47, 10.44], [8.93, 5.05, 2.85], [10.64, 8.54, 9.06], [11.33, 3.87, 3.76], [3.28, 1.85, 0.81], [4.0, 4.46, 8.54], [3.3, 5.54, 11.04], [4.36, 1.6, 9.1], [0.47, 1.35, 0.23], [2.11, 3.45, 10.69], [11.03, 10.35, 0.97], [8.76, 4.02, 5.1], [5.53, 7.47, 0.51], [3.91, 1.1, 5.72], [5.68, 6.08, 9.75], [8.06, 2.67, 1.59], [4.81, 10.25, 6.42], [0.28, 10.97, 9.62], [0.09, 7.46, 7.02], [10.4, 0.73, 2.72], [7.44, 1.04, 9.89], [4.99, 9.82, 1.16], [4.46, 9.24, 3.86], [0.89, 5.98, 9.95], [2.53, 7.55, 2.35], [8.82, 11.09, 7.86], [5.7, 0.97, 0.28], [0.49, 1.13, 7.59], [7.25, 5.19, 0.43], [2.48, 10.75, 4.82], [5.17, 4.27, 6.24], [7.7, 10.37, 2.11], [1.48, 2.44, 5.59], [2.27, 10.95, 1.58], [6.21, 3.85, 3.69]], "Ta": [[1.17, 6.3, 5.85], [10.0, 5.33, 4.41], [1.82, 0.58, 6.03], [0.64, 0.34, 1.7], [7.59, 10.54, 9.21], [3.26, 3.7, 0.74], [7.51, 9.57, 4.18], [2.35, 4.78, 9.23], [4.37, 11.1, 4.51], [10.94, 9.72, 10.66], [4.13, 0.03, 0.98], [5.44, 5.62, 0.1], [3.5, 7.69, 3.87], [0.9, 7.57, 8.86], [7.96, 3.4, 3.29], [5.65, 5.42, 7.91], [11.34, 3.01, 7.12], [4.75, 0.37, 7.49], [6.78, 8.92, 1.19], [4.55, 4.46, 4.51], [5.85, 2.17, 10.08], [9.95, 0.63, 4.53], [8.83, 6.2, 11.49], [1.6, 3.31, 3.74]], "Zn": [[10.59, 11.46, 8.05], [5.88, 8.73, 6.92]]}}, "density": {"method": "The volume that VASP's r²SCAN+rVV10 gave after the learned potential's quench.", "known_error": "It was 4% from the measured density (root mean square) in 45 oxide glasses and dense films.", "g_per_cm3": 7.04}, "thermal_conductivity": {"method": "Calculated by the harmonic theory of Allen and Feldman, in r²SCAN+rVV10 without spin, by our plane-wave PAW DFT code. That relaxed the cell's atoms again at its volume, to 0.003 eV/Å, and found its force constants by perturbation theory, at 500 eV and Γ. They were interpolated to 4×4×4 wavevectors, with the long-ranged forces of the Born charges. A mode's diffusivity sums its couplings to the others by the heat flux, and we gave that sum's delta function a Gaussian's standard deviation of 0.99 meV, which is four spacings of the lower half of the modes. The modes have Bose–Einstein statistics, and the structure is frozen at every temperature. Anharmonicity, the long free paths of sound waves, any electrons' heat and a film's interfaces are left out.", "known_error": "It usually reads low, and it failed its check on films. For about 55 bulk oxide glasses at room temperature, it gave a median 0.8 of the measured value, and 0.65 to 1.1 for eight in ten. About a quarter of those were measured as diffusivities, which we multiplied by our own heat capacities. For 19 oxide and nitride films the median was 0.8 too, but that range was 0.5 to 1.6, and it predicted the changes between one laboratory's films no better than assuming none. In–Zn and In–Ga–Zn oxides read 0.45 to 0.75, and no oxide of Hf or Zr could be checked. Other temperatures are nearly unchecked, and the cold values can be much lower still, as Si₃N₄'s was at 100 K.", "at_300_k_w_per_m_k": 0.599, "along_x_y_and_z_at_300_k_w_per_m_k": [0.628, 0.552, 0.618], "by_temperature_w_per_m_k": {"100 K": 0.329, "150 K": 0.43, "200 K": 0.504, "250 K": 0.558, "300 K": 0.599, "400 K": 0.653, "500 K": 0.686, "600 K": 0.705}}, "dielectric_response": {"method": "Perturbation theory in r²SCAN+rVV10 by our DFT code, on a shifted 2×2×2 mesh, with the ions' part from the harmonic modes at Γ. One soft mode can dominate that part in a cell.", "known_error": "These weren't themselves checked against measurements. In 356 oxide cells both constants were a median 2% above those of a method in VASP, whose static constant erred by about 25% against measured oxides. That one was 1.6 to 1.8 times too high for five of nine films with much La or Zr, and only 0.4 to 0.6 of the four highest measured constants, those of Nb₂O₅, SrTa₂O₆, LaLuO₃ and a bismuth borate.", "electronic_dielectric_constant": 4.02, "static_dielectric_constant": 19.6, "mean_born_charges_e": {"La": 4.44, "O": -2.4, "Ta": 5.81, "Zn": 2.19}}, "notes_on_the_results": {"remarks": ["One melt gave no relaxation. The relaxation stalled."]}, "run_times": ["r²SCAN+rVV10 relaxation, perturbation theory with a field and Allen–Feldman sums in our DFT code (103 atoms): 678 s on 16 vCPUs (AMD EPYC)."]}